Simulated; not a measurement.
{"formula": "Ge3MoF9", "space_group": "Cc", "property": "orbital make-up of the electronic states", "method": {"name": "r²SCAN+U (U = 2.7 eV on Mo), with Löwdin's projections of the states", "program": "our DFT code", "known_error": "In our tests on eleven compounds of Cr to Ni, VASP's U, which acts on other orbitals than our DFT code's, gave the d states 1 to 9 points more of the valence edge, in one made the lowest empty state another band's, and moved the d states' centre up by up to 0.4 eV and the anion's p down by up to 0.6 in the five where those were compared, while another choice of orbitals often changes a share by 10 to 60% of itself."}, "notes": ["Our DFT code projects the states on free atoms' orbitals, made orthogonal by Löwdin's method, and our own script averages over energy, so counts and shares are approximate.", "A shell's centre is the mean energy of the middle 80% of its filled states, over all its element's atoms, and its marks are the means around their 10% and 90% points. Its count includes its share of the bonds, so a formally empty shell has one too.", "What a shell has below the lowest energy that is counted, as in the 2s bands of N, O and F, is left out, so its count can be short.", "Energies are from the valence-band top, and states are counted down to −12 eV, or −17 for Ge 4s. A shell may have gaps between its marks, so its centre is a mean and needn't be a level. Weight in a distant band can pull a mark far out, and the centre too.", "The U lowers the filled states of the shell that it acts on and raises the empty ones, so these figures depend on its size.", "The shares of the highest filled and the lowest empty state are means over any states that are degenerate with them. Those within 0.3 eV can differ, since a flatter band nearby can outweigh that state.", "The rest of the states lies in shells that aren't named, such as most elements' outer s, or in no orbital, as between the atoms. Most metals' empty p shells aren't projected on, so their neighbours' counts and shares take in part of that weight.", "The remaining notes are on the crystal's structure and ground state.", "The gap in r²SCAN+U may be too narrow, but a U on Mo or W can also open a gap in a crystal that is really a metal.", "r²SCAN+U can choose the wrong magnetic order, or give one to a crystal that really has none."], "caution": "The crystal's structure or ground state is in some doubt; see the notes after the results.", "structure": {"cell": {"a": 13.357, "b": 7.62, "c": 10.141, "beta": 119.85}, "sites": [["Ge", "4a", 0, 0.0436, 0], ["Ge", "4a", 0.0662, 0.371, 0.7869], ["Ge", "4a", 0.2811, -0.0006, 0.9059], ["Mo", "4a", 0.2753, 0.3764, 0.6292], ["F", "4a", 0.0308, 0.2708, 0.9784], ["F", "4a", 0.1274, 0.1368, 0.8225], ["F", "4a", 0.2183, 0.1035, 0.2251], ["F", "4a", 0.1307, 0.398, 0.6517], ["F", "4a", 0.1933, 0.1927, 0.4617], ["F", "4a", 0.2122, 0.4352, -0.0487], ["F", "4a", 0.3614, 0.4325, 0.2977], ["F", "4a", 0.338, 0.2012, 0.8001], ["F", "4a", 0.4185, 0.3595, 0.5988]], "relaxed_in": "r²SCAN+U (U = 2.7 eV on Mo)", "starting_structure": "a calculated one from the Alexandria database"}, "values": {"filled_shells": {"Ge 4s": {"electrons_per_atom": 1.7, "centre_eV": -4.16, "lower_mark_eV": -8.9, "upper_mark_eV": -0.7}, "Ge 4p": {"electrons_per_atom": 0.9, "centre_eV": -3.78, "lower_mark_eV": -6.3, "upper_mark_eV": -0.8}, "Mo 4d": {"electrons_per_atom": 3.8, "centre_eV": -2.37, "lower_mark_eV": -6.1, "upper_mark_eV": -0.1}, "F 2p": {"electrons_per_atom": 5.6, "centre_eV": -4.49, "lower_mark_eV": -6.7, "upper_mark_eV": -2.8}}, "shares_within_0.3_eV_of_the_valence_band_top_percent": {"Mo 4d": 58, "F 2p": 31, "Ge 4s": 6, "Ge 4p": 3, "the rest": 2}, "shares_within_0.3_eV_of_the_conduction_band_bottom_percent": {"Ge 4p": 71, "Mo 4d": 10, "F 2p": 7, "Ge 4s": 1, "the rest": 11}, "shares_of_the_highest_filled_state_percent": {"Mo 4d": 45, "F 2p": 34, "Ge 4s": 13, "Ge 4p": 6, "the rest": 2}, "shares_of_the_lowest_empty_state_percent": {"Ge 4p": 64, "Mo 4d": 15, "F 2p": 7, "Ge 4s": 1, "the rest": 14}, "other_spins_edge_below_the_valence_band_top_eV": 0.52, "other_spins_edge_above_the_conduction_band_bottom_eV": 0.1, "top_and_bottom_have_opposite_spins": false}, "ground_state": {"method": "r²SCAN+U", "program": "our DFT code", "energy_above_hull_meV_per_atom": 47, "magnetic_order": "ferromagnetic", "kind_of_order_is_decided_in_this_method": false}, "notes_on_the_results": {"notes": ["The remaining notes are on the crystal's structure and ground state.", "The crystal's relaxation moved far from the starting structure.", "The magnetic order is undecided, since the lowest states are too close to rank with confidence.", "The gap depends on the order: in r²SCAN+U and on the same k-points, another state, with opposed spins and no net moment, has a gap that is 0.13 eV wider."]}, "run_times": {"this_property": ["Our DFT code, r²SCAN+U single point with density of states (26 atoms, 5×5×5 k-mesh, 10×10×10 k-mesh for the density of states, spin-polarised): 10 min on 16 vCPUs (AMD EPYC)."]}}